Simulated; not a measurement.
{"formula": "RbKUO4", "space_group": "I4mm", "property": "spin–orbit splittings at the band edges", "method": {"name": "r²SCAN with spin–orbit coupling", "program": "dft", "known_error": "In our tests on 11 semiconductors with no atom heavier than tellurium, r²SCAN's split-off energies were typically 5% under the measured ones (in Carrier and Wei, arXiv:cond-mat/0403409), while its gaps are usually too narrow, and its spin splittings have had only one test against measurement (Sakano et al., arXiv:1205.3005)."}, "notes": ["The bands, and so the gap, were made self-consistent with spin–orbit coupling, with no atom moved.", "Coordinates of k are in the reciprocal axes of the conventional cell.", "The remaining notes are on the crystal's structure and ground state.", "Where empty 5f levels set the gap, that in r²SCAN can be far narrower than a hybrid functional's, and we haven't tested it against measurement.", "With spin–orbit coupling a gap in r²SCAN is usually too narrow, so it needn't be nearer the real one than the gap without."], "caution": "Some of these results are doubtful; see the notes after them.", "values": {"r²SCAN_gap_without_the_coupling_eV": 2.19, "r²SCAN_gap_with_the_coupling_eV": 1.64, "valence_top_at": "zone-boundary point k = (0, 0, 1)", "conduction_bottom_at": "zone-boundary point k = (0.5, 0.5, 0)", "valence_split_off_energy_eV": 1.53, "valence_spin_splitting_meV": 0, "valence_spin_splitting_coefficient_α_eV_Å": 0.06, "conduction_spin_splitting_meV": 0, "conduction_spin_splitting_coefficient_α_eV_Å": "under 0.05"}, "structure": {"cell": {"a": 4.352, "c": 13.611}, "sites": [["Rb", "2a", 0, 0, 0], ["K", "2a", 0, 0, 0.3031], ["U", "2a", 0, 0, 0.6546], ["O", "2a", 0, 0, 0.5125], ["O", "2a", 0, 0, 0.7959], ["O", "4b", 0, 0.5, 0.1563]], "relaxed_in": "r²SCAN", "starting_structure": "a calculated one from the Alexandria database"}, "ground_state": {"method": "r²SCAN", "program": "dft", "energy_above_hull_meV_per_atom": 4, "magnetic_order": "none"}, "notes_on_the_results": {"notes": ["r²SCAN's gap with the coupling, 1.64 eV, is well under HSE06's with spin–orbit coupling, 3.15, which can make the spin splittings many times too large.", "Without the coupling, the valence edge at the zone-boundary point k = (0, 0, 1) has three levels within 289 meV. With it, the second pair of levels there lies 172 meV lower than the first, and the third 1.63 eV lower. That fits one threefold level which the crystal field has split, with a split-off energy of 1.53 eV, though the levels' orbitals weren't examined.", "Without the coupling, the conduction edge isn't a threefold level that lies clear of the other bands, so it gets no split-off energy.", "Spins at the valence edge: the band's two branches lie within 1 meV of each other. Near the zone-boundary point k = (0, 0, 1) they part by 2αk, with a linear coefficient α of 0.06 eV Å across [0 0 1] and next to nothing along it. The spins circle round the point at right angles to k, in Rashba's pattern. Their component along any one axis makes up at most 50% of their squared length, with each direction of k weighted by its splitting squared. Rashba's pattern makes up 100% of the spins' squared length, with the same weights.", "Spins at the conduction edge: the band's two branches lie within 1 meV of each other. Near the zone-boundary point k = (0.5, 0.5, 0) they have no splitting that is linear in k, or one with a coefficient under 0.05 eV Å. The fit gives about 0.024, which is too small to be resolved here."]}, "run_times": {"this_property": ["r²SCAN+SOC single point with band energies (7 atoms, 64 k-points, with a search for the band edges over many further k-points): 29 s on 16 vCPUs (Intel Xeon)."]}}